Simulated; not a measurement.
{"formula": "C14H10F2O4S2", "space_group": "P-1", "property": "relaxed structure and formation energy", "method": {"name": "r²SCAN+rVV10", "program": "dft", "known_error": "On molecular and organic crystals with hydrogen in our tests, none with a Hubbard U, it put 14 formation energies 0.1 eV per atom below their measured enthalpies, and made volumes 5% too small, on average. Its competing phases and elements may have used any of our builds. Put on one zero, their energies agreed within 0.13 meV per atom in nine of ten, but about one magnetic run in fifty ended in another state."}, "notes": ["The hull is built from a list of measured and predicted phases of these elements, in the same method. Most of those were relaxed by a learned potential and then loosely by DFT, which in a few left the potential's cell as it was.", "The formation energy leaves out zero-point energy, which matters with so much hydrogen.", "The cohesive energy is relative to free atoms, and not to free molecules.", "An organic compound can lie far above the hull and still keep, since its bonds change only over high barriers.", "The groups are judged by their atoms' distances, and leave out bonds to metals.", "A label such as C1 counts that element's sites, in the structure's order.", "The formation energy is relative to graphite, H₂ molecules, O₂ molecules, orthorhombic S₈ and F₂ molecules.", "Our list of phases has no other structure of this formula, so none was compared.", "In a crystal of molecules, the gap in r²SCAN+rVV10 was typically 35 to 45% narrower than by G₀W₀ in our tests."], "values": {"formation_energy_eV_per_atom": -0.276, "energy_above_hull_meV_per_atom": 350, "cohesive_energy_eV_per_atom": 4.98, "band_gap_eV": 2.53, "gap_is_direct": false, "least_direct_gap_eV": 2.59, "density_g_per_cm3": 1.74, "volume_Å3_per_atom": 10.3, "magnetic_order": "none", "covalent_groups_of_non_metals_per_formula_unit": {"C14H10F2O4S2": 1}, "dimensions_of_bonding": 0, "is_polar": false, "nearest_neighbours_Å": {"C–H": 1.08, "C–F": 1.33, "C–C": 1.36, "C–O": 1.4, "C–S": 1.72}, "neighbours": {"C1, C2, C7 and C13": "2 H at 1.09 to 1.10 Å (109 to 110° apart), 1 O at 1.43 to 1.44 Å and 1 C at 1.50 Å (O–C–C 109 to 110°)", "C3 and C4": "1 F at 1.33 to 1.34 Å, 1 C at 1.36 Å (F–C–C 127°) and 1 S at 1.72 Å", "C5 and C6": "2 C at 1.38 to 1.43 Å (121° apart) and 1 S at 1.73 Å", "C8 and C11": "1 H at 1.08 Å and 2 C at 1.36 to 1.41 Å (C–C–C 110°)", "C9 and C12": "3 C at 1.38 to 1.51 Å", "C10 and C14": "2 O at 1.40 to 1.41 Å and 2 C at 1.51 to 1.56 Å", "H1, H2, H3, H4, H5, H6, H7, H8, H9 and H10": "1 C at 1.08 to 1.10 Å", "O1, O2, O3 and O4": "2 C at 1.40 to 1.44 Å (113 to 114° apart)", "S1 and S2": "2 C at 1.72 to 1.73 Å (90° apart)", "F1 and F2": "1 C at 1.33 to 1.34 Å"}, "lowest_mixture_of_other_formulas": [{"formula": "C", "share_of_atoms": 0.438}, {"formula": "(H3O)F", "space_group": "Pnma", "share_of_atoms": 0.312, "formation_energy_eV_per_atom": -1.363, "structure_is_from": "the Materials Project"}, {"formula": "H2O", "space_group": "R-3", "share_of_atoms": 0.188, "formation_energy_eV_per_atom": -1.067, "structure_is_from": "the Materials Project"}, {"formula": "S", "share_of_atoms": 0.062}], "energy_above_that_mixture_meV_per_atom": 350}, "measured": ["Measured at 100 K: a = 6.907 Å, b = 10.238 Å, c = 10.674 Å, α = 100.89°, β = 103.52° and γ = 99.26° (Journal of Materials Chemistry C, 2013; COD 7233161). The relaxed volume is 6.4% smaller. In the measured cell, the relaxed fractional coordinates put every atom but H within 0.11 Å of its measured place, and every H within 0.27 Å. A measured place of H is often rough, above all where it was found with X-rays, which hardly see H and put it too near the atom that it is bonded to.", "Measured: volume 11.00 Å³/atom (100 K, diffraction)."], "structure": {"cell": {"a": 6.697, "b": 10.086, "c": 10.554, "alpha": 101.58, "beta": 104.42, "gamma": 99.44}, "sites": [["C", "2i", 0.0732, 0.444, 0.1564], ["C", "2i", 0.1673, 0.4361, 0.2989], ["C", "2i", 0.25, 0.0068, 0.1262], ["C", "2i", 0.2554, 0.7973, 0.6479], ["C", "2i", 0.2571, 0.8973, 0.3133], ["C", "2i", 0.2681, 0.8529, 0.4351], ["C", "2i", 0.2687, 0.3519, 0.7139], ["C", "2i", 0.2856, 0.8769, 0.0941], ["C", "2i", 0.2884, 0.814, 0.2027], ["C", "2i", 0.3048, 0.6659, 0.2002], ["C", "2i", 0.3234, 0.6985, 0.5723], ["C", "2i", 0.3301, 0.7317, 0.4493], ["C", "2i", 0.3662, 0.3256, 0.8484], ["C", "2i", 0.4125, 0.6512, 0.3446], ["H", "2i", 0.0965, 0.6005, 0.8807], ["H", "2i", 0.0801, 0.4801, 0.3661], ["H", "2i", 0.102, 0.2999, 0.674], ["H", "2i", 0.1499, 0.391, 0.0878], ["H", "2i", 0.1679, 0.3295, 0.3052], ["H", "2i", 0.285, 0.4635, 0.7236], ["H", "2i", 0.3106, 0.8305, -0.0004], ["H", "2i", 0.3024, 0.3764, 0.9256], ["H", "2i", 0.3383, 0.2136, 0.8412], ["H", "2i", 0.3745, 0.6106, 0.6034], ["O", "2i", 0.0949, 0.5871, 0.1523], ["O", "2i", 0.368, 0.295, 0.6162], ["O", "2i", 0.3838, 0.5095, 0.3459], ["O", "2i", 0.4106, 0.6146, 0.1073], ["S", "2i", 0.2012, 0.931, 0.5752], ["S", "2i", 0.2187, 0.0553, 0.2851], ["F", "2i", 0.2374, 0.0961, 0.0486], ["F", "2i", 0.2353, 0.8021, 0.7714]], "relaxed_in": "r²SCAN+rVV10", "before_relaxation": {"source": "a measured one from the Crystallography Open Database", "space_group": "P-1", "cell": {"a": 6.907, "b": 10.238, "c": 10.674, "alpha": 100.89, "beta": 103.52, "gamma": 99.26}, "sites": [["C", "2i", 0.087, 0.452, 0.1588], ["C", "2i", 0.1767, 0.4413, 0.297], ["C", "2i", 0.248, 0.0068, 0.1317], ["C", "2i", 0.2587, 0.7931, 0.6434], ["C", "2i", 0.261, 0.897, 0.3147], ["C", "2i", 0.27, 0.8496, 0.4345], ["C", "2i", 0.2795, 0.3467, 0.7187], ["C", "2i", 0.2815, 0.881, 0.0976], ["C", "2i", 0.2881, 0.8167, 0.2051], ["C", "2i", 0.3067, 0.6711, 0.2019], ["C", "2i", 0.3252, 0.6977, 0.57], ["C", "2i", 0.3315, 0.7316, 0.4477], ["C", "2i", 0.3735, 0.3186, 0.8489], ["C", "2i", 0.4106, 0.6536, 0.3424], ["H", "2i", 0.0554, 0.5944, 0.8714], ["H", "2i", 0.0997, 0.4791, 0.3547], ["H", "2i", 0.1351, 0.305, 0.6899], ["H", "2i", 0.1582, 0.409, 0.0999], ["H", "2i", 0.1691, 0.3463, 0.299], ["H", "2i", 0.294, 0.4442, 0.7281], ["H", "2i", 0.298, 0.8417, 0.0158], ["H", "2i", 0.3093, 0.3568, 0.9146], ["H", "2i", 0.3517, 0.221, 0.8407], ["H", "2i", 0.3616, 0.621, 0.5953], ["O", "2i", 0.105, 0.5938, 0.1562], ["O", "2i", 0.3777, 0.2927, 0.6211], ["O", "2i", 0.3856, 0.514, 0.3434], ["O", "2i", 0.4107, 0.6226, 0.1088], ["S", "2i", 0.2038, 0.9255, 0.5732], ["S", "2i", 0.2238, 0.0543, 0.2902], ["F", "2i", 0.2338, 0.0985, 0.0558], ["F", "2i", 0.2375, 0.7964, 0.7667]]}}, "notes_on_the_results": {"notes": ["DFT reaches this structure both by itself and after a learned potential has taken the relaxation's first steps. No distortion of lower symmetry was looked for, except any that an order of spins or orbitals brings, so the crystal may be unstable against one.", "Its volume ends 6% smaller than in the measured structure from which it began. The calculation leaves out thermal and zero-point expansion.", "The strongest bonds, judged by their lengths, form separate C₁₄H₁₀O₄S₂F₂ groups, and the shortest contact between those is H–H at 2.19 Å. Between atoms other than H it is C–O at 3.10 Å.", "No moments survive from a start with parallel spins.", "The band gap is indirect, from the zone-boundary point k = (−0.5, 0.5, 0.5) to the zone-boundary point k = (0, 0.5, −0.5). The least direct gap lies at a point near k = (−0.16, 0.47, 0.27). Here k is in the reciprocal axes of the conventional cell."]}, "run_times": {"relaxation_and_ground_state": ["The learned potential PET-MAD, first guess at the structure, which DFT may not use (64 atoms): 37 s on 4 vCPUs (Intel Xeon).", "r²SCAN+rVV10 single point, 2 runs (64 atoms, spin-polarised): 12 s (18 k-points) and 27 s (16 k-points) on 16 vCPUs.", "r²SCAN+rVV10 relaxation, 4 runs (64 atoms): from 19 s (12 k-points, 6 steps) to 51 s (18 k-points, 14 steps) on 16 vCPUs (Intel Xeon), summing to 2.0 min.", "r²SCAN+rVV10 single point with band energies, 3 runs (64 atoms, 16 k-points): from 14 s (bands at 30 k-points) to 61 s (bands at 77 k-points) on 16 vCPUs (Intel Xeon), summing to 2.0 min.", "Together these used 77 vCPU-minutes."]}}